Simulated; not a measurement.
{"formula": "LaGeSbO6", "space_group": "P312", "property": "refractive index and optical absorption", "method": {"name": "r²SCAN by independent particles, moved to HSE06's gap, without excitons, local fields, phonons or spin–orbit coupling", "program": "dft", "known_error": "In our tests on 54 crystals with direct gaps over 1.2 eV, it missed the refractive index measured below the gap by 3% on average, while Abbe numbers were about a quarter too high, and absorption near the edge was often only half the measured."}, "notes": ["If p, d or f levels of Sb form a band edge, spin–orbit coupling mixes them, which can brighten a weak or forbidden transition, though not one that parity forbids, and can shrink the spread between polarisations. r²SCAN misplaces the f levels of La, so the transitions from or to them are unreliable.", "The remaining notes are on the crystal's structure and ground state.", "The gap in r²SCAN is typically 20 to 30% too narrow, by our tests."], "values": {"refractive_index_at_long_wavelengths": 1.87, "electronic_permittivity": 3.5, "refractive_index_at_589_nm": 1.9, "refractive_index_at_589_nm_by_polarisation": {"across c": 1.9, "along c": 1.89}, "birefringence_at_long_wavelengths": 0.015, "birefringence_at_589_nm": 0.016, "abbe_number": 48, "onset_of_direct_absorption_at_1_per_μm_eV": 5.86, "onset_above_band_gap_eV": 0.34, "onset_of_direct_absorption_at_10_per_μm_eV": 6.34, "direct_absorption_at_589_nm_per_μm": 0, "efficiency_of_an_ideal_solar_cell_0.5_μm_thick_by_direct_absorption_percent": 0.0}, "structure": {"cell": {"a": 5.127, "c": 5.246}, "sites": [["La", "1a", 0, 0, 0], ["Ge", "1d", "1/3", "2/3", 0.5], ["Sb", "1f", "2/3", "1/3", 0.5], ["O", "6l", 0.0116, 0.3803, 0.2933]], "relaxed_in": "r²SCAN", "starting_structure": "a calculated one, made by putting other elements into a structure from the Materials Project or the Crystallography Open Database and relaxing it with the learned potential PET-OMat"}, "ground_state": {"method": "r²SCAN", "program": "dft", "energy_above_hull_meV_per_atom": 0, "magnetic_order": "none"}, "notes_on_the_results": {"notes": ["Every transition is moved up by 1.04 eV, which makes the least direct gap 5.72 eV, as in HSE06. The band gap in HSE06 is 5.52 eV, and without phonons nothing is absorbed between the two.", "The transition across r²SCAN's least direct gap, at Γ, is weak: its Kane energy 2|p|²/m is 0.76 eV, as a mean over polarisations (1.1 across c and 0.00 along c). That is summed over the 2 transitions within about 0.03 eV of the lowest. The first transition at that point whose mean Kane energy is 1 eV or more lies 0.28 eV higher.", "Some polarisation reaches 1 per μm at 5.77 eV, and at 5.94 eV all of them do, a spread of 0.17 eV. By axis, it is first reached at 5.77 eV across c and 5.94 eV along c.", "Up to 13 eV, the mean ε₂, smoothed, has peaks of 3.7 at 9.4 eV, 4.5 at 10.2 eV and 4.3 at 11.4 eV.", "The onsets share the error of HSE06's gap. In our tests on crystals other than halides to which it gave 4 to 6 eV, HSE06 missed 14 measured band gaps by 0.4 eV on average, nearly always too narrow, and 28 edges of absorption by as much, either way."]}, "run_times": {"this_property": ["HSE06 single point with band energies (9 atoms, 4×4×4 k-mesh, bands at 1 k-point): 10 s on 16 vCPUs (AMD EPYC).", "r²SCAN single point with independent-particle optics, 2 runs (9 atoms, 150 k-points): 15 s (1 k-point for the optics, 30 empty bands) and 10 min (39 empty bands) on 4 vCPUs (AMD EPYC).", "Together these used 44 vCPU-minutes."]}}